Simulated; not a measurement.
{"formula": "Mg4Pd3", "space_group": "R-3", "property": "orbital make-up of the electronic states", "method": {"name": "r²SCAN, with Löwdin's projections of the states", "program": "our DFT code", "known_error": "In our tests on 61 crystals, our DFT code and VASP agreed within 0.05 eV on a centre and 1 point on a share nine times in ten, but another choice of orbitals often changes a share by 10 to 60% of itself, and typically moves a centre by 0.1 eV, or by 0.3 for an early metal's d and 0.7 for a metal's p."}, "notes": ["Our DFT code projects the states on free atoms' orbitals, made orthogonal by Löwdin's method, and our own script averages over energy, so counts and shares are approximate.", "A shell's centre is the mean energy of the middle 80% of its filled states, over all its element's atoms, and its marks are the means around their 10% and 90% points. Its count includes its share of the bonds, so a formally empty shell has one too.", "Energies are from the Fermi level, and states are counted down to −12 eV. A shell may have gaps between its marks, so its centre is a mean and needn't be a level. Weight in a distant band can pull a mark far out, and the centre too.", "Densities of states are of both spins, and are converged to about 5%, except beside narrow peaks and in dips. Those at the Fermi level are averaged over about 0.1 eV, so beside a steep edge they take in its tail."], "caution": "Some of these results are doubtful; see the notes after them.", "structure": {"cell": {"a": 11.946, "c": 5.556}, "sites": [["Mg", "3a", 0, 0, 0], ["Mg", "3b", 0, 0, 0.5], ["Mg", "18f", 0.051, 0.2505, 0.1757], ["Pd", "18f", 0.05, 0.2323, 0.6797]], "relaxed_in": "r²SCAN", "starting_structure": "a calculated one from the Alexandria database"}, "values": {"filled_shells": {"Pd 4d": {"electrons_per_atom": 9.7, "centre_eV": -3.16, "lower_mark_eV": -4.3, "upper_mark_eV": -2.2}}, "states_at_the_fermi_level_per_eV_per_atom": 0.31, "mean_states_per_eV_per_atom_in_ranges_from_the_fermi_level": {"−1.5 to 0 eV": 0.3, "−0.3 to 0 eV": 0.35, "0 to 0.3 eV": 0.33, "0 to 1.5 eV": 0.3}, "shares_at_the_fermi_level_percent": {"Pd 4d": 20, "the rest": 80}, "states_at_the_fermi_level_per_eV_per_atom_of_its_element": {"Pd 4d": 0.14}}, "ground_state": {"method": "r²SCAN", "program": "our DFT code", "energy_above_hull_meV_per_atom": 19, "magnetic_order": "none"}, "notes_on_the_results": {"notes": ["Within 1.5 eV of the Fermi level the density of states, per eV and atom and averaged over about 0.1 eV, is highest (0.40) at −0.65 eV. Within 1.5 eV of the Fermi level it is lowest (0.19) at −1.00 eV.", "The rest of the states lies in shells that aren't named, such as most elements' outer s, or in no orbital, as between the atoms. At the Fermi level it is so large that the named shells are a poor description. Most metals' empty p shells aren't projected on, so their neighbours' counts and shares take in part of that weight."]}, "run_times": {"this_property": ["Our DFT code, r²SCAN single point with density of states (14 atoms, 7×7×7 k-mesh, 14×14×14 k-mesh for the density of states): 53 s on 16 vCPUs (AMD EPYC)."]}}